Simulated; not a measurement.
{"formula": "Na2PmSmS4", "space_group": "P2/m", "property": "relaxed structure and formation energy", "method": {"name": "r²SCAN", "program": "our DFT code", "known_error": "On compounds of trivalent lanthanides with 4f in the core in our tests, it missed measured volumes by 1.5% and five formation enthalpies by 0.1 eV per atom on average. Its competing phases and elements may have used any of our builds. Put on one zero, their energies agreed within 0.13 meV per atom in nine of ten, but about one magnetic run in fifty ended in another state."}, "notes": ["A learned potential took the relaxation's first steps, and DFT finished it. No distortion of lower symmetry was looked for, except any that an order of spins or orbitals brings, so the crystal may be unstable against one.", "The hull is built from a list of measured and predicted phases of these elements, in the same method. Most of those were relaxed by a learned potential and then loosely by DFT, which in a few left the potential's cell as it was.", "The density takes Pm's mass number as 145.", "A label such as Na1 counts that element's sites, in the structure's order.", "The formation energy is relative to bcc Na, double hcp Pm, rhombohedral Sm and orthorhombic S₈.", "Our list of phases has no other structure of this formula, so none was compared.", "Pm and Sm are calculated as trivalent, with their 4f electrons held in the core, so those moments and levels are left out. Their PAW files are pslibrary's, regenerated with an added f projector that was set by agreement with VASP.", "Holding 4f in the core leaves false steps in formation energy from one lanthanide to the next. The energy above the hull mostly cancels these steps. A frozen 4f shell overstates the lanthanides' contraction. In our r²SCAN tests against measured cells, insulators' volumes were typically 2% too large with Pr or Nd and 1 to 2% too small with Dy to Tm, against 0.5% too large with Y, La or Lu. Sm's empty 4f level may really lie below the conduction band, and narrow the gap.", "Promethium has no stable isotope, so this crystal is radioactive.", "The gap in r²SCAN is usually too narrow, unless a real 4f level lies inside it."], "structure": {"cell": {"a": 7.062, "b": 4.078, "c": 7.043, "beta": 109.53}, "sites": [["Na", "1a", 0, 0, 0], ["Na", "1e", 0.5, 0.5, 0], ["Pm", "1f", 0, 0.5, 0.5], ["Sm", "1g", 0.5, 0, 0.5], ["S", "2m", 0.2461, 0, 0.7337], ["S", "2n", 0.2571, 0.5, 0.267]], "relaxed_in": "r²SCAN", "before_relaxation": {"source": "a calculated one from the Alexandria database", "space_group": "P2/m", "cell": {"a": 7.083, "b": 4.09, "c": 7.093, "beta": 109.42}, "sites": [["Na", "1a", 0, 0, 0], ["Na", "1e", 0.5, 0.5, 0], ["Pm", "1f", 0, 0.5, 0.5], ["Sm", "1g", 0.5, 0, 0.5], ["S", "2m", 0.2449, 0, 0.7317], ["S", "2n", 0.2575, 0.5, 0.2688]]}}, "values": {"formation_energy_eV_per_atom": -2.103, "energy_above_hull_meV_per_atom": 0, "band_gap_eV": 2.56, "gap_is_direct": true, "least_direct_gap_eV": 2.56, "density_g_per_cm3": 4.08, "volume_Å3_per_atom": 23.9, "magnetic_order_without_4f_moments": "none", "dimensions_of_bonding": 3, "is_polar": false, "nearest_neighbours_Å": {"Sm–S": 2.81, "Pm–S": 2.82, "Na–S": 2.94}, "neighbours": {"Na1": "6 S at 2.95 Å [NaS₆ octahedron]", "Na2": "6 S at 2.94 Å [NaS₆ octahedron]", "Pm": "6 S (4 at 2.82 and 2 at 2.83 Å) [PmS₆ octahedron]", "Sm": "6 S at 2.81 Å [SmS₆ octahedron]", "S1": "1 Sm at 2.81 Å, 2 Pm at 2.82 Å and 3 Na (2 at 2.94 and 1 at 2.95 Å)", "S2": "2 Sm at 2.81 Å, 1 Pm at 2.83 Å and 3 Na (1 at 2.94 and 2 at 2.95 Å)"}, "lowest_mixture_of_other_formulas": [{"formula": "NaPmS2", "space_group": "R-3m", "share_of_atoms": 0.5, "formation_energy_eV_per_atom": -2.096, "structure_is_by_analogy": true}, {"formula": "NaSmS2", "space_group": "R-3m", "share_of_atoms": 0.5, "formation_energy_eV_per_atom": -2.111, "structure_is_from": "the Materials Project"}], "energy_above_that_mixture_meV_per_atom": 0}, "notes_on_the_results": {"notes": ["Through its 6 S, Na1 shares edges with 6 Na, 4 Pm and 2 Sm, and corners with 6 Sm. Through its 6 S, Na2 shares edges with 6 Na, 2 Pm and 4 Sm, and corners with 6 Pm. Through its 6 S, Pm shares edges with 6 Na, 2 Pm and 4 Sm, and corners with 6 Na. Through its 6 S, Sm shares edges with 6 Na, 4 Pm and 2 Sm, and corners with 6 Na.", "No moments survive from a start with parallel spins.", "The band gap is direct, at Γ. The conduction bands are as low at the zone-boundary point k = (0.5, 0.5, −0.5), to within 0.01 eV. Here k is in the reciprocal axes of the conventional cell."]}, "run_times": {"relaxation_and_ground_state": ["The learned potential PET-OMat, first guess at the structure, which DFT may not use (8 atoms): 7 s on 4 vCPUs (AMD EPYC).", "Our DFT code, r²SCAN single point, 2 runs (8 atoms): 15 s (54 k-points, spin-polarised) and 22 s (224 k-points) on 4 vCPUs (Intel Xeon).", "Our DFT code, r²SCAN relaxation (8 atoms, 54 k-points, 6 steps): 18 s on 4 vCPUs (Intel Xeon).", "Our DFT code, r²SCAN single point with band energies, 2 runs (8 atoms, 54 k-points): 8 s (bands at 10 k-points) and 20 s (bands at 114 k-points) on 4 vCPUs (Intel Xeon).", "Together these used 6.0 vCPU-minutes."]}}